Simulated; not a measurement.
{"formula": "Pd2Au", "space_group": "I4/mmm", "property": "relaxed structure and formation energy", "method": {"name": "r²SCAN", "program": "our DFT code", "known_error": "On alloys and other crystals with few anions or none in our tests, it missed measured formation enthalpies by 0.05 eV per atom and volumes by 1.5% on average. Its competing phases and elements may have used any of our builds. Put on one zero, their energies agreed within 0.13 meV per atom in nine of ten, but about one magnetic run in fifty ended in another state."}, "notes": ["A learned potential took the relaxation's first steps, and DFT finished it. No distortion of lower symmetry was looked for, except any that an order of spins or orbitals brings, so the crystal may be unstable against one.", "The values with spin–orbit coupling rest on a further run, with no atom moved. All the others leave it out. In our tests on six compounds, our DFT code and VASP differed by 0.01 eV per atom on average in the coupling's effect on the formation energy.", "The hull is built from a list of measured and predicted phases of these elements, in the same method. Most of those were relaxed by a learned potential and then loosely by DFT, which in a few left the potential's cell as it was.", "In our tests the cohesive energies of 22 transition metals missed by 0.4 eV per atom on average, and a compound carries its elements' errors in proportion.", "The states at the Fermi level are averaged over about 0.1 eV.", "The formation energy is relative to fcc Pd (ferromagnetic in r²SCAN, unlike the real metal; the moments lower that metal by about 10 meV per Pd atom) and fcc Au."], "values": {"formation_energy_eV_per_atom": -0.051, "energy_above_hull_meV_per_atom": 23, "cohesive_energy_eV_per_atom": 3.93, "band_gap_eV": 0.0, "states_at_fermi_level_per_eV_per_atom": 1.2, "unenhanced_sommerfeld_coefficient_mJ_per_K2_per_mol_of_atoms": 2.83, "density_g_per_cm3": 14.39, "volume_Å3_per_atom": 15.76, "magnetic_order": "none", "formation_energy_with_spin_orbit_eV_per_atom": -0.061, "band_gap_with_spin_orbit_eV": 0.0, "states_at_fermi_level_with_spin_orbit_per_eV_per_atom": 1.13, "dimensions_of_bonding": 3, "is_polar": false, "nearest_neighbours_Å": {"Pd–Pd": 2.77, "Au–Au": 2.81}, "neighbours": {"Pd": "8 Pd (4 at 2.77 and 4 at 2.81 Å) and 4 Au at 2.85 Å [cuboctahedron]", "Au": "4 Au at 2.81 Å and 8 Pd at 2.85 Å [cuboctahedron]"}, "lowest_mixture_of_other_formulas": [{"formula": "Pd3Au", "space_group": "Pm-3m", "share_of_atoms": 0.667, "formation_energy_eV_per_atom": -0.055, "structure_is_from": "the Materials Project"}, {"formula": "PdAu", "space_group": "I4_1/amd", "share_of_atoms": 0.333, "formation_energy_eV_per_atom": -0.111, "structure_is_from": "our own calculations"}], "energy_above_that_mixture_meV_per_atom": 23}, "structure": {"cell": {"a": 2.806, "c": 12.017}, "sites": [["Pd", "4e", 0, 0, 0.3302], ["Au", "2a", 0, 0, 0]], "relaxed_in": "r²SCAN", "before_relaxation": {"source": "a calculated one from the Alexandria database", "space_group": "I4/mmm", "cell": {"a": 2.838, "c": 12.086}, "sites": [["Pd", "4e", 0, 0, 0.3304], ["Au", "2a", 0, 0, 0]]}}, "notes_on_the_results": {"notes": ["Another structure of this formula, one from Alexandria in space group Immm, lies 10 meV per atom below the crystal. That structure has a formation energy of −0.061 eV per atom and 15.8 Å³ per atom, and is listed with 3 atoms in its primitive cell. On its own mesh of k-points, that structure's gap is zero in r²SCAN.", "No lower state came from starting with parallel or opposed spins. The first, coarse run had moments, which died in the relaxation."]}, "run_times": {"relaxation_and_ground_state": ["The learned potential PET-MAD, first guess at the structure, which DFT may not use (3 atoms): 12 s on 4 vCPUs (AMD EPYC).", "Our DFT code, r²SCAN single point, 11 runs: from 5 s (3 atoms, 675 k-points, light settings) to 17 s (6 atoms, 400 k-points, spin-polarised, light settings) on 4 vCPUs (AMD EPYC), summing to 1.8 min.", "Our DFT code, r²SCAN relaxation, 2 runs (3 atoms, 800 k-points, spin-polarised, 7 steps): 20 s each on 4 vCPUs (AMD EPYC).", "Our DFT code, r²SCAN relaxation (3 atoms, 4,608 k-points, 6 steps): 10 s on 16 vCPUs (AMD EPYC).", "Our DFT code, r²SCAN single point with band energies (3 atoms, 1,125 k-points, bands at 387 k-points): 9 s on 4 vCPUs (AMD EPYC).", "Our DFT code, r²SCAN single point with density of states (3 atoms, 3,087 k-points): 13 s on 4 vCPUs (AMD EPYC).", "Our DFT code, r²SCAN+SOC single point with density of states (3 atoms, 3,087 k-points): 12 s on 16 vCPUs (AMD EPYC).", "Together these used 18 vCPU-minutes."]}}